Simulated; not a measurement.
{"film": "Co", "face": "Co(0001)", "precursor": "Co(acac)2", "co_reactants": ["O2"], "abbreviations": {"Hacac": "acetylacetone (enol), C5H8O2", "acac": "acetylacetonate, C5H7O2"}, "about": "A calculated cycle of thermal atomic layer deposition (ALD), in growth on one face of the film itself, so it says nothing of nucleation on another material. Its values are calculated, and use a measurement only where they say so. The precursor and the process may never have been tried, and volatility wasn't calculated. * marks an adsorbed species, (g) a gas and (s) a solid. Formulas show which atoms are joined, and no multiple bonds.", "caveat": "In rev-vdW-DF2's tests of this slab with Cl, CO and an adatom, a finer k-mesh than the energies' moved an energy of adsorption by up to 0.02 eV (1.2%), a wider cell (where the site was the same) by 0.01 eV (0.7%), and more held layers by 0.02 eV (0.9%), where the percentages are of those energies' mean size. r²SCAN+rVV10 makes the clean slab a stronger magnet than rev-vdW-DF2 does (1.80 μB an atom against 1.67), and can stand apart on it: counted from CH₄ and H₂, it puts a C atom 0.67 eV higher, against at most 0.13 on the pure metals without spin.", "series": ["Thermal ALD on Co(0001) with O2, in which the metal's precursor changes", "Thermal ALD on Co(0001) from Co(acac)2, in which the co-reactant changes", "Thermal ALD from Co(acac)2 and O2, in which the film or its face changes"], "conditions": "Co(acac)2 at 10 Pa for 2 s, then O2 at 100 Pa for 10 s, each followed by 5 s in vacuum.", "method": {"slab": "The slab was cut from the crystal at rev-vdW-DF2's lattice (a = 2.478, c = 4.003 Å), and is 6.0 Å thick, with its lowest 50% of atoms held. It's a magnet in rev-vdW-DF2, with up to 1.7 μB on an atom, and the learned potentials that proposed its structures take no spin.", "dft": "Plane-wave PAW DFT in our DFT code. Each adsorbed fragment and each step was calculated alone on a slab about 11 to 14 Å wide. Learned potentials proposed poses and paths, and rev-vdW-DF2 gave the structures and the adsorbates' harmonic vibrations. r²SCAN+rVV10, optB88-vdW and RPBE are single points on those. optB88-vdW is close kin to rev-vdW-DF2, so their agreement shows little. RPBE has no dispersion, and can leave a molecule unbound on those structures, which acts as a false barrier to its landing, so its kinetics means little for bulky precursors.", "network": "The steps were listed by rule: the loss of each ligand, the scissions of small fragments, chosen transfers of H and of ligands, and the ways to volatile products. A step outside that list may be faster. A metal complex or silane that any of our cycles doses is taken only in the pose in which it lands, even where a step makes it on the face. Some have a form that is lower by 0.2 to about 2 eV, so such a step can be far too slow. A larger ligand breaks down only by the one or two routes that a rough search with the learned potential PET-MAD found easiest, and takes H in one order. That choice matters: for one Ru precursor, adding other cycles' carbon fragments cut the growth 7 to 600 times, and the precursor's own deposition thousands of times.", "rates": "Harmonic transition-state theory, on the adsorbates' own modes less a saddle's lowest, with those under 50 cm⁻¹ raised to that, and ideal gases with their full entropy. There's no tunnelling, and equivalent paths count once. Diffusion and a molecule's landing in its adsorbed state are assumed to have no barrier. An atom joins or leaves a solid, with no barrier, as a bare adatom. On a flat face a lone one usually lies well above the solid, so the last ligand may leave more easily at a real step or island. A metal atom can also do so with one of the face's O, as at a kink, and in a further run with one halogen. Either can give etching, which may or may not be real. Where DFT's layers of a compound film's own elements, or of Al or Zn, gather into islands, atoms also pass straight between those and the solids, which can speed etching as well as growth, though a step's values are a lone adatom's. Other atoms first have to leave theirs.", "simulation": "Our own mean-field rate equations, with 15 sites a nm² and nothing fitted to measurements, ran from the clean face for up to 100 cycles. Residues can go on building up for thousands, so even a growth that isn't marked as still changing may later fall, or stop. By-products never return, one with a metal, Si or B but no C or H leaves no faster than its vapour pressure in that functional allows (where it isn't also a reactant, and the calculated solids and 100 Pa of O2 can make it up; RPBE's is often many powers of ten above the others', and can give false etching), and the face keeps its structure. In a cycle, residues stay on top and block the face, and a solid that their chemical potentials favour is only noted. The precursor was also run by itself, on the steps that all its cycles on this face share, and once more with its metal's carbides, nitrides, oxides and phosphides free to grow and one atomic layer of the film within reach. Any carbon of its own can also become graphite, with no barrier, in a third such run, and in no other. In those three its own O, and its N except on a nitride, are crowded as its other fragments are. No other solid has a surface of its own, so the model can miss the growth of an oxide that ends a real window. The cycles ended sooner only where they repeated exactly, or were very slow to integrate. Any others are marked as still changing if their deposit varied by over 5% plus 0.005 atoms a nm² in the last 30, unless they swing. A swing's mean can depend on the time steps. Bare foreign adatoms that are under 1e-20 a site name no solid, unless the face also holds islands of them, or bare carbon chains.", "crowding": "A fragment's binding weakens as in DFT's layers of it, or of one with the same two or more atoms other than H, and steeply beyond the densest, which a small cell can make too sharp for a large ligand. Any other, and NH3, is raised by the layer's spreading pressure times its van der Waals footprint, and if it's volatile by at most its binding. Any attraction in DFT's layers is left out, unless single atoms gather into islands. A gas with a calculated vapour pressure counts as volatile above 1e-4 Pa, a sharp switch that can itself start or stop the growth. Only this cycle's own layers lend their curves, so another cycle on this face may crowd the same fragment differently. A molecule that may lie on top of the layer takes almost no room, so one that evaporates slowly can pile up past a layer. A metal complex's saddle is raised as its reactants are, and any other by the mean of its two sides. There are no hydrogen bonds between unlike species, so NH3 and H2O are hindered too much. In 5678 of our rev-vdW-DF2 calculations of a fragment or a saddle in a layer of another, made after this rule was chosen, the mean rise was 0.52 eV, and 0.80 eV by this rule, whose mean error was 0.50 eV (77% of the rises' mean size). 40% of those layers were of O, CO, Cl or F, and 75% on pure metals. A full layer can jam, since a step's products need their whole size in it, which can give a false lack of growth. Growth can be very sensitive to those sizes: making one residue 7% smaller cut one cycle's a hundredfold, and giving fragments that differ only in H their own sizes, in place of one, moved some onsets by over 200 K, in several functionals alike. The model also assumes that H crowds only H, that bare metal atoms crowd only each other, that a co-reactant's own O, N, halogen, Si, B, Al or Zn species crowd only each other (but for O beside a halide or oxide precursor), and that all the rest crowd each other. In DFT's layers those groups do crowd each other. The assumption stands in for a real layer's defects and for reactions on top of it, so the groups' amounts can add up to more than a real face holds. One further run has a single group. Where a layer was calculated in two cells, and its lone fragment binds more strongly in the wider one than in the narrower, that gain is left out, as is any smaller repulsion."}, "checks_against_measurements": ["This model missed our pass mark against published processes (70% of each outcome right, and temperatures within 50 K, better than guessing their median and 75% in order). So did an earlier version, whose cases guided its changes. It ran at its own doses, on flat faces, and is fitted to no case, but wasn't built blind to any. Growth counted, self-limited or not, at any temperature that the paper tried, unless one foreign solid stayed favoured. The figures are rev-vdW-DF2's. Its new cases are too few for a pass. Of 6 processes that grew the metal, it grew it in 3, but all of those are just old cases with one more dose. In 6 that grew an oxide or a nitride, it grew no metal, but nothing else either. For 7 precursors, its temperatures of decomposition were a mean 219 K from the published ones (42% of the absolute temperature; +162 K with its sign), or 120 K (23%; +40 K) if their carbon can become graphite, against 85 K for guessing their median. Many of the published ones are only upper bounds, and one is disputed. On the old cases, which are no test of the changes, it grew the metal in 19 of the 24 that did (RPBE in 4, and rev-vdW-DF2 in 2 if every adsorbate crowds every other), and wrongly in 3 of the 11 that didn't. It was off by 78 K (16%; +58 K) in 18 lowest reported temperatures of growth, against 47 K for guessing, and by 267 K (50%; +255 K) in 8 of decomposition, or 126 K (24%; +37 K) with graphite, against 86 K. Temperatures outside 50 to 650 °C count as those ends, and without graphite 9 of the 15 precursors didn't decompose below 650 °C. Most of the processes that grew the metal burn the ligands of Ru, Rh or Ir, and none confirms the model's growth from a chloride, or of a silicide or an aluminide.", "The model also missed our pass mark on published processes for Co, Cu, Ni, Pt, W and four nitrides, with no silicide or aluminide among them. They were listed beforehand, but the model was then changed after runs on closely related cycles, and a few weren't calculated. In rev-vdW-DF2 it grew the metal in 13 of 15 that did (7 if every adsorbate crowds every other, and 4 in RPBE), though two of those were only a Cu precursor's own decomposition. The count stayed at 13 until more of nitrogen's steps were added, which made it 14, but that came after these results had been seen, so the gain is no test. It grew the metal in just 2 of 12 more that had been set aside as poorer tests. It grew a conducting nitride in 2 of 10 that did, and only from 450 °C. Of 28 that gave an oxide, another nitride or nothing, it wrongly grew the conductor in 11 (4 with that crowding), and nothing in 14. With O₂ or O₃ as the only co-reactant, all 12 processes of Co, Cu, Ni and W really gave oxides, but it gave the metal in 7. It was off by a mean 122 K (23% of the absolute temperature; +89 K with its sign) in 11 lowest reported temperatures of growth, most of all on the nitrides, against 79 K for guessing their median. In 11 temperatures of decomposition, many only bounds and none on Cu or Ni, it was off by 264 K (51%; +264 K), or 135 K (26%; +84 K) with graphite, against 66 K. Those figures count as 650 °C the 2 that didn't grow below that, and the 7 that didn't decompose (1 with graphite).", "Against the tabulated enthalpies of 26 whole reactions of 12 precursors (halides, carbonyls and RuO₄), for each molecule of precursor, the mean absolute error was 1.57 eV (47% of the mean size) in rev-vdW-DF2, 1.59 (47%) in r²SCAN+rVV10, 1.94 (57%) in optB88-vdW and 1.76 (52%) in RPBE. Every one was too far uphill in every method, so the methods' spread doesn't show this error. VASP repeated three of them in all but RPBE, and was a further 0.05 to 0.36 eV uphill (2% to 13% of the error). In rev-vdW-DF2, 93 differences between them of over 0.3 eV (5.1 on average) were 15% off, and 95% had the right sign. So rev-vdW-DF2 missed our pass mark (0.5 eV and 15%). For 3 that burn two precursors' ligands, the mean absolute error was 5.53 eV (8.9% of the mean size) in rev-vdW-DF2, 4.46 (7.1%) in r²SCAN+rVV10, 5.67 (9.1%) in optB88-vdW and 4.88 (7.8%) in RPBE. So rev-vdW-DF2 missed our pass mark (the same).", "Against 15 barriers of small molecules on Ru, Rh, Ir and NiAl, derived from measurements (three are those of functionals that match molecular beams, one of them RPBE), the mean absolute error was 0.41 eV (46% of the mean size) in rev-vdW-DF2, 0.50 (55%) in r²SCAN+rVV10, 0.35 (39%) in optB88-vdW and 0.16 (18%) in RPBE. On average rev-vdW-DF2 put the 7 from the gas 0.56 eV (77%) too low, the 5 splittings on the surface 0.29 eV (31%) too low and the 3 recombinations 0.28 eV (22%) too high. In rev-vdW-DF2, 29 differences between them of over 0.2 eV (0.87 on average) were 58% off, and 86% had the right sign. So rev-vdW-DF2 missed our pass mark (0.2 eV and 25%, with differences under 50% off and 85% right in sign). RPBE met it. Trends between faces are barely tested. No measured case had a halogen, a precursor or a large ligand, or was on Mo or a silicide.", "Against 9 binding energies of H, O and small molecules on Ru, Rh and Ir, derived from measurements, the mean absolute error was 0.33 eV (29% of the mean size) in rev-vdW-DF2, 0.49 (43%) in r²SCAN+rVV10, 0.33 (29%) in optB88-vdW and 0.29 (25%) in RPBE. In rev-vdW-DF2, all of them were too strong. RPBE's error is mostly that of NH₃ and two alkanes, which it binds too weakly or not at all. In rev-vdW-DF2, 7 differences between them of over 0.2 eV (0.61 on average) were 25% off, and 100% had the right sign. So rev-vdW-DF2 missed our pass mark (0.2 eV and 25%, with differences under 50% off and 85% right in sign). Trends between faces are barely tested. No measured case had a halogen, a precursor or a large ligand, or was on Mo or a compound."], "this_network": {"fragments": 71, "steps": {"with a saddle": 124, "with no saddle on their lowest proposed path": 3, "with an estimated top": 6}, "layers": 11}, "how_steps_are_given": "Each functional's list is the reaction energy and the barrier (electronic, in eV), and log10 of the rate constant per second at 200, 300 and 400 °C. All are for the bare face, and count from reactants that lie apart, so crowding changes them. A rate is the constant times each reactant's coverage, and a landing's is for one site at its dose's pressure. The bonds and the prefactor are rev-vdW-DF2's, and the prefactor goes with the electronic barrier at 300 °C. The lists of fastest steps rank only scissions, chosen transfers and desorption, and not additions or most other reverse steps, which may be faster.", "cycle": {"simulation": "rev-vdW-DF2's at 325 °C", "outcome": "self-limited growth", "its last cycle's balance for each Co atom, to two figures, without traces but with side reactions, which an endless supply of gas can make huge": "Co(acac)2(g) + 7.4 O2(g) → Co(s) + 8.8 CO2(g) + 1.2 CO(g) + 7 H2(g)", "route": "One closed route along that cycle's net flows, for one unit of Co. Others run beside it, so its net reaction needn't be the balance.", "net": {"reaction": "Co(acac)2(g) + 8 O2(g) → Co(s) + 10 CO2(g) + 7 H2(g)", "electronic energy, and free energy at 200, 300 and 400 °C with each gas at 1 bar, in eV": {"rev-vdW-DF2": [-30.35, -36.04, -36.99, -37.95], "r²SCAN+rVV10": [-28.87, -34.56, -35.51, -36.47], "optB88-vdW": [-30.4, -36.09, -37.03, -37.99], "RPBE": [-30.64, -36.33, -37.27, -38.23]}, "agreement": "The functionals agree on the sign at 300 °C, where they differ by up to 1.76 eV, or 5% of its mean size.", "by_other_methods": {"about": "Enthalpy at 298 K, partly from measurement. The gases and the solid's free atoms are in each method, in Gaussians, with rev-vdW-DF2's vibrations. The atoms condense by their elements' measured enthalpies of sublimation (CRC Handbook, 2000), and a compound forms from its elements in rev-vdW-DF2. It has no spin–orbit coupling, whose lowering of a heavy atom would put deposition further downhill. No rate or simulation uses it. Against the tabulated enthalpies of 12 reductions of gaseous halides and oxides by H₂, the mean absolute error was 0.46 eV (20% of the mean size) in ωB97M-V, 0.55 (23%) in ωB97M(2) and 0.35 (15%) in CCSD(T). So ωB97M-V missed our pass mark (0.5 eV and 15%). On the 26 reactions by which the slabs' methods were checked, the mean absolute error was 0.72 eV (21% of the mean size) in ωB97M-V, 0.85 (25%) in ωB97M(2) and 0.32 (9.4%) in CCSD(T). On the 3 that burn ligands, the mean absolute error was 1.68 eV (2.7% of the mean size) in ωB97M-V, 1.68 (2.7%) in ωB97M(2) and 0.32 (2.1%) in CCSD(T) (on the 1 that gave a value). No scored case had Rh or Ir. The double hybrid ωB97M(2) can break down on Ni and Co complexes: it gives 4.0 eV for Ni(CO)4 → Ni + 4 CO, over twice CCSD(T)'s 1.9. No scored case had Co.", "enthalpy_at_25_°C_eV": {"ωB97M-V": -31.86, "ωB97M(2)": -32.2}}}, "doses": [{"dose": "Co(acac)2", "sum": "Co(acac)2(g) + 4 O* → Co(s) + 4 CO2(g) + 7 H2(g) + 6 C*", "steps": [{"step": "Co(acac)2(g) → Co(acac)2*", "rev-vdW-DF2": [-2.58, 0.0, 3.7, 3.7, 3.6], "r²SCAN+rVV10": [-2.63, 0.0, 3.7, 3.7, 3.6], "optB88-vdW": [-2.51, 0.0, 3.7, 3.7, 3.6], "RPBE": [1.26, 1.26, -17.5, -15.1, -13.5]}, {"step": "Co(acac)2* → Co(CH3C(O)CHC(CH2)O)(acac)* + H*", "rev-vdW-DF2": [-0.37, 0.32, 10.5, 10.9, 11.2], "r²SCAN+rVV10": [-0.37, 0.38, 9.9, 10.4, 10.7], "optB88-vdW": [-0.29, 0.43, 9.4, 10.0, 10.4], "RPBE": [-0.11, 0.6, 7.6, 8.5, 9.1], "bonds_at_the_saddle": "C–H 1.46 Å", "log10_prefactor": 13.7}, {"step": "Co(CH3C(O)CHC(CH2)O)(acac)* → Co(acac)* + CH3C(O)CHC(CH2)O*", "note": "Its lowest proposed path only rose, with no saddle, so the barrier is a lower bound for that path.", "rev-vdW-DF2": [0.42, 0.75, 6.0, 7.2, 8.1], "r²SCAN+rVV10": [0.27, 0.29, 10.9, 11.3, 11.6], "optB88-vdW": [0.57, 0.84, 5.0, 6.5, 7.5], "RPBE": [0.26, 0.73, 6.1, 7.4, 8.2], "log10_prefactor": 13.8}, {"step": "Co(acac)* → Co(CH3C(O)CHC(CH2)O)* + H*", "rev-vdW-DF2": [-0.4, 0.44, 9.1, 9.8, 10.3], "r²SCAN+rVV10": [-0.47, 0.38, 9.8, 10.4, 10.8], "optB88-vdW": [-0.26, 0.45, 9.0, 9.7, 10.2], "RPBE": [-0.11, 0.32, 10.4, 10.9, 11.2], "bonds_at_the_saddle": "C–H 1.44 Å", "log10_prefactor": 13.7}, {"step": "Co(CH3C(O)CHC(CH2)O)* → Co* + CH3C(O)CHC(CH2)O*", "rev-vdW-DF2": [0.38, 0.68, 4.9, 6.2, 7.1], "r²SCAN+rVV10": [0.38, 0.38, 8.3, 9.0, 9.5], "optB88-vdW": [0.34, 0.62, 5.5, 6.7, 7.5], "RPBE": [0.35, 0.68, 4.8, 6.1, 7.0], "bonds_at_the_saddle": "Co–O 2.65 Å", "log10_prefactor": 12.1}, {"step": "CH3C(O)CHC(CH2)O* → CH2C(O)CHC(CH2)O* + H*", "times": "2", "rev-vdW-DF2": [-0.13, 0.78, 6.0, 7.2, 8.1], "r²SCAN+rVV10": [-0.29, 0.96, 4.1, 5.7, 6.8], "optB88-vdW": [-0.01, 0.84, 5.4, 6.7, 7.7], "RPBE": [0.14, 0.9, 4.7, 6.2, 7.2], "bonds_at_the_saddle": "C–H 1.51 Å", "log10_prefactor": 14.1}, {"step": "CH2C(O)CHC(CH2)O* → CH2C(O)CHC(CH)O* + H*", "times": "2", "rev-vdW-DF2": [0.21, 0.79, 6.2, 7.5, 8.4], "r²SCAN+rVV10": [0.13, 0.98, 4.2, 5.8, 7.0], "optB88-vdW": [0.27, 0.86, 5.5, 6.9, 7.8], "RPBE": [0.32, 0.91, 4.9, 6.4, 7.5], "bonds_at_the_saddle": "C–H 1.76 Å", "log10_prefactor": 14.5}, {"step": "CH2C(O)CHC(CH)O* → CH2C(O)CHC(C)O* + H*", "times": "2", "rev-vdW-DF2": [0.07, 0.61, 7.7, 8.7, 9.4], "r²SCAN+rVV10": [0.25, 0.79, 5.8, 7.1, 8.0], "optB88-vdW": [0.12, 0.66, 7.1, 8.2, 9.0], "RPBE": [0.15, 0.7, 6.7, 7.8, 8.7], "bonds_at_the_saddle": "C–H 1.65 Å", "log10_prefactor": 14.0}, {"step": "CH2C(O)CHC(C)O* → CH2C(O)CHCO* + C*", "times": "2", "rev-vdW-DF2": [0.25, 0.93, 4.1, 5.8, 7.0], "r²SCAN+rVV10": [0.81, 1.36, -0.5, 2.0, 3.7], "optB88-vdW": [0.25, 0.93, 4.1, 5.8, 7.0], "RPBE": [0.27, 0.91, 4.3, 6.0, 7.2], "bonds_at_the_saddle": "C–C 2.03 Å", "log10_prefactor": 14.0}, {"step": "CH2C(O)CHCO* → CHC(O)CHCO* + H*", "times": "2", "rev-vdW-DF2": [0.31, 0.81, 6.2, 7.4, 8.3], "r²SCAN+rVV10": [0.56, 1.13, 2.8, 4.6, 5.9], "optB88-vdW": [0.36, 0.87, 5.6, 6.9, 7.9], "RPBE": [0.43, 0.96, 4.6, 6.1, 7.2], "bonds_at_the_saddle": "C–H 1.77 Å", "log10_prefactor": 14.6}, {"step": "CHC(O)CHCO* → OCCHCO* + CH*", "times": "2", "rev-vdW-DF2": [-0.31, 0.33, 9.9, 10.5, 10.9], "r²SCAN+rVV10": [-0.05, 0.34, 9.7, 10.4, 10.8], "optB88-vdW": [-0.33, 0.37, 9.4, 10.1, 10.5], "RPBE": [-0.4, 0.26, 10.6, 11.0, 11.4], "bonds_at_the_saddle": "C–C 1.80 Å", "log10_prefactor": 13.3}, {"step": "OCCHCO* → CHCO* + CO*", "times": "2", "rev-vdW-DF2": [-0.78, 0.45, 9.2, 10.0, 10.6], "r²SCAN+rVV10": [-0.72, 0.51, 8.6, 9.5, 10.1], "optB88-vdW": [-0.73, 0.47, 8.9, 9.8, 10.4], "RPBE": [-0.91, 0.27, 11.1, 11.5, 11.9], "bonds_at_the_saddle": "C–C 1.73 Å", "log10_prefactor": 13.9}, {"step": "CHCO* → CO* + CH*", "times": "2", "rev-vdW-DF2": [-0.47, 0.44, 8.9, 9.7, 10.2], "r²SCAN+rVV10": [-0.01, 0.66, 6.5, 7.7, 8.5], "optB88-vdW": [-0.53, 0.42, 9.1, 9.8, 10.3], "RPBE": [-0.51, 0.37, 9.6, 10.3, 10.7], "bonds_at_the_saddle": "C–C 1.76 Å", "log10_prefactor": 13.5}, {"step": "CO* + O* → CO2*", "times": "4", "rev-vdW-DF2": [1.2, 1.43, -2.2, 0.5, 2.4], "r²SCAN+rVV10": [1.07, 1.16, 0.7, 2.8, 4.4], "optB88-vdW": [1.15, 1.41, -2.0, 0.6, 2.5], "RPBE": [0.49, 1.3, -0.8, 1.6, 3.3], "bonds_at_the_saddle": "O–C 1.59 Å", "log10_prefactor": 13.0}, {"step": "CO2* → CO2(g)", "times": "4", "rev-vdW-DF2": [0.16, 0.16, 12.5, 12.6, 12.7], "r²SCAN+rVV10": [0.23, 0.23, 11.7, 12.0, 12.1], "optB88-vdW": [0.21, 0.21, 11.9, 12.1, 12.3], "RPBE": [-0.07, 0.0, 13.0, 13.1, 13.1], "log10_prefactor": 14.0}, {"step": "CH* → C* + H*", "times": "4", "rev-vdW-DF2": [0.28, 1.03, 3.3, 5.1, 6.3], "r²SCAN+rVV10": [0.4, 1.22, 1.3, 3.4, 4.9], "optB88-vdW": [0.33, 1.09, 2.7, 4.5, 5.9], "RPBE": [0.44, 1.2, 1.6, 3.6, 5.1], "bonds_at_the_saddle": "C–H 1.66 Å", "log10_prefactor": 14.2}, {"step": "2 H* → H2*, with no saddle by assumption", "times": "7", "note": "Many starts of H2* fell apart as they relaxed on the learned potential PET-MAD, so the simulation lets it split and rejoin with no saddle, beside any path that has one. DFT didn't test that.", "reaction_energy_eV": {"rev-vdW-DF2": 0.81, "r²SCAN+rVV10": 0.94, "optB88-vdW": 0.78, "RPBE": 0.78}}, {"step": "H2* → H2(g)", "times": "7", "rev-vdW-DF2": [0.29, 0.29, 11.6, 12.0, 12.3], "r²SCAN+rVV10": [0.34, 0.34, 11.0, 11.6, 11.9], "optB88-vdW": [0.22, 0.22, 12.4, 12.7, 12.9], "RPBE": [0.02, 0.02, 13.0, 13.1, 13.1], "log10_prefactor": 14.6}, {"step": "Co* → Co(s)", "reaction_energy_eV": {"rev-vdW-DF2": -1.03, "r²SCAN+rVV10": -0.95, "optB88-vdW": -0.98, "RPBE": -0.94}}]}, {"dose": "O2", "sum": "8 O2(g) + 6 C* → 6 CO2(g) + 4 O*", "steps": [{"step": "O2(g) → O2*", "times": "8", "rev-vdW-DF2": [-0.83, 0.0, 5.2, 5.1, 5.1], "r²SCAN+rVV10": [-0.85, 0.0, 5.2, 5.1, 5.1], "optB88-vdW": [-0.87, 0.0, 5.2, 5.1, 5.1], "RPBE": [-0.15, 0.0, 3.5, 3.3, 3.3]}, {"step": "O2* → 2 O*, with no saddle by assumption", "times": "8", "note": "Many starts of O2* fell apart as they relaxed on the learned potential PET-MAD, so the simulation lets it split and rejoin with no saddle, beside any path that has one. DFT didn't test that.", "reaction_energy_eV": {"rev-vdW-DF2": -4.69, "r²SCAN+rVV10": -4.82, "optB88-vdW": -4.71, "RPBE": -4.36}}, {"step": "C* + O* → CO*", "times": "6", "rev-vdW-DF2": [-0.54, 1.74, -5.0, -1.8, 0.5], "r²SCAN+rVV10": [-0.79, 1.6, -3.5, -0.6, 1.5], "optB88-vdW": [-0.55, 1.76, -5.2, -1.9, 0.4], "RPBE": [-0.97, 1.66, -4.1, -1.0, 1.1], "bonds_at_the_saddle": "C–O 1.80 Å", "log10_prefactor": 13.5}, {"step": "CO* + O* → CO2*", "times": "6", "values": "as above"}, {"step": "CO2* → CO2(g)", "times": "6", "values": "as above"}]}]}, "competing_reactions": {"fastest_steps_of_each_reactant_and_ligand": {"Co(acac)2*": [{"step": "Co(acac)2* → Co(CH3C(O)CHC(CH2)O)(acac)* + H*", "values": "as above"}, {"step": "Co(acac)2* + O* → Co(CH3C(O)CHC(CH2)O)(acac)* + OH*", "rev-vdW-DF2": [-0.06, 0.8, 5.3, 6.5, 7.4], "r²SCAN+rVV10": [-0.24, 0.6, 7.4, 8.2, 8.9], "optB88-vdW": [0.0, 0.84, 4.9, 6.2, 7.1], "RPBE": [0.14, 0.94, 3.7, 5.2, 6.3], "bonds_at_the_saddle": "C–H 1.45 Å, H–O 1.16 Å", "log10_prefactor": 13.5}, {"step": "Co(acac)2* → Co(acac)* + acac*", "note": "Its top isn't a converged saddle, but is held where a learned potential's was.", "rev-vdW-DF2": [0.16, 0.1, 2.2, 3.7], "r²SCAN+rVV10": [-0.04, 0.97, 2.6, 4.3, 5.5], "optB88-vdW": [0.28, 1.38, -1.8, 0.7, 2.4], "RPBE": [0.0, 1.44, -2.4, 0.2, 2.0], "log10_prefactor": 12.8}, {"step": "Co(acac)2* → Co(acac)2(g)", "rev-vdW-DF2": [2.58, 2.58, -6.7, -1.8, 1.6], "r²SCAN+rVV10": [2.63, 2.63, -7.2, -2.3, 1.2], "optB88-vdW": [2.51, 2.51, -6.0, -1.3, 2.0], "RPBE": [-1.26, 0.0, 13.0, 13.1, 13.1], "log10_prefactor": 20.8}], "O2*": [{"step": "O2* → 2 O*", "note": "Its lowest proposed path had no saddle. Any further barrier is the height of a pose on that path over the lowest one.", "rev-vdW-DF2": [-4.69, 0.0, 13.0, 13.1, 13.1], "r²SCAN+rVV10": [-4.82, 0.0, 13.0, 13.1, 13.1], "optB88-vdW": [-4.71, 0.0, 13.0, 13.1, 13.1], "RPBE": [-4.36, 0.0, 13.0, 13.1, 13.1], "log10_prefactor": 13.1}, {"step": "O2* → O2(g)", "rev-vdW-DF2": [0.83, 0.83, 7.4, 8.8, 9.8], "r²SCAN+rVV10": [0.85, 0.85, 7.2, 8.7, 9.7], "optB88-vdW": [0.87, 0.87, 7.0, 8.5, 9.5], "RPBE": [0.15, 0.15, 13.0, 13.1, 13.1], "log10_prefactor": 16.1}], "acac*": [{"step": "acac* → CH3C(O)CHC(CH2)O* + H*", "rev-vdW-DF2": [-0.12, 0.85, 5.8, 7.1, 8.1], "r²SCAN+rVV10": [-0.06, 0.93, 4.9, 6.4, 7.5], "optB88-vdW": [0.0, 0.94, 4.8, 6.3, 7.4], "RPBE": [0.15, 1.02, 3.9, 5.6, 6.8], "bonds_at_the_saddle": "C–H 1.54 Å", "log10_prefactor": 14.6}, {"step": "acac* + O* → CH3C(O)CHC(CH2)O* + OH*", "rev-vdW-DF2": [0.19, 1.08, 3.0, 4.8, 6.1], "r²SCAN+rVV10": [0.07, 1.05, 3.3, 5.0, 6.2], "optB88-vdW": [0.29, 1.1, 2.8, 4.6, 5.9], "RPBE": [0.4, 1.11, 2.6, 4.5, 5.8], "bonds_at_the_saddle": "C–H 1.50 Å, H–O 1.15 Å", "log10_prefactor": 14.3}]}, "the_precursor_alone": {"about": "One dose and purge of the precursor on the clean face at 400 °C, in rev-vdW-DF2's simulation.", "gases_given_off_less_taken_up_per_nm2": {"H2(g)": 16, "CO(g)": 9.0, "Co(acac)2(g)": -2.3, "CO2(g)": 0.14}, "left_on_each_nm2": {"C*": 14}, "one_of_its_routes": "Co(acac)2(g) → Co(s) + 4 CO(g) + 7 H2(g) + 6 C*", "steps": [{"step": "Co(acac)2(g) → Co(acac)2*", "values": "as above"}, {"step": "Co(acac)2* → Co(CH3C(O)CHC(CH2)O)(acac)* + H*", "values": "as above"}, {"step": "Co(CH3C(O)CHC(CH2)O)(acac)* → Co(acac)* + CH3C(O)CHC(CH2)O*", "values": "as above"}, {"step": "Co(acac)* → Co(CH3C(O)CHC(CH2)O)* + H*", "values": "as above"}, {"step": "Co(CH3C(O)CHC(CH2)O)* → Co* + CH3C(O)CHC(CH2)O*", "values": "as above"}, {"step": "CH3C(O)CHC(CH2)O* → CH2C(O)CHC(CH2)O* + H*", "times": "2", "values": "as above"}, {"step": "CH2C(O)CHC(CH2)O* → CH2C(O)CHC(CH)O* + H*", "times": "2", "values": "as above"}, {"step": "CH2C(O)CHC(CH)O* → CH2C(O)CHC(C)O* + H*", "times": "2", "values": "as above"}, {"step": "CH2C(O)CHC(C)O* → CC(O)CHCO* + CH2*", "times": "2", "rev-vdW-DF2": [0.73, 0.98, 3.9, 5.6, 6.8], "r²SCAN+rVV10": [1.36, 1.36, -0.2, 2.2, 3.9], "optB88-vdW": [0.77, 1.02, 3.5, 5.2, 6.5], "RPBE": [0.57, 1.0, 3.7, 5.4, 6.6], "bonds_at_the_saddle": "C–C 2.04 Å", "log10_prefactor": 14.2}, {"step": "CC(O)CHCO* → OCCHCO* + C*", "times": "2", "rev-vdW-DF2": [-0.1, 0.62, 6.8, 7.9, 8.6], "r²SCAN+rVV10": [0.21, 0.81, 4.8, 6.2, 7.2], "optB88-vdW": [-0.12, 0.62, 6.8, 7.9, 8.6], "RPBE": [0.04, 0.74, 5.5, 6.8, 7.7], "bonds_at_the_saddle": "C–C 1.92 Å", "log10_prefactor": 13.3}, {"step": "OCCHCO* → CHCO* + CO*", "times": "2", "values": "as above"}, {"step": "CHCO* → CO* + CH*", "times": "2", "values": "as above"}, {"step": "CO* → CO(g)", "times": "4", "rev-vdW-DF2": [1.79, 1.79, -2.8, 0.4, 2.6], "r²SCAN+rVV10": [1.69, 1.69, -1.8, 1.2, 3.3], "optB88-vdW": [1.71, 1.71, -2.0, 1.0, 3.2], "RPBE": [1.22, 1.22, 3.2, 5.3, 6.8], "log10_prefactor": 16.1}, {"step": "CH2* → CH* + H*", "times": "2", "rev-vdW-DF2": [-0.38, 0.19, 11.6, 11.9, 12.1], "r²SCAN+rVV10": [-0.24, 0.37, 9.7, 10.3, 10.7], "optB88-vdW": [-0.37, 0.22, 11.3, 11.6, 11.8], "RPBE": [-0.31, 0.25, 11.0, 11.4, 11.6], "bonds_at_the_saddle": "C–H 1.58 Å", "log10_prefactor": 13.5}, {"step": "CH* → C* + H*", "times": "4", "values": "as above"}, {"step": "2 H* → H2*, with no saddle by assumption", "times": "7", "values": "as above"}, {"step": "H2* → H2(g)", "times": "7", "values": "as above"}, {"step": "Co* → Co(s)", "values": "as above"}]}, "by_thermodynamics": {"about": "Each reactant's most favourable overall reaction by itself or with the film, whatever its rate, among the calculated solids and this network's gases, by rev-vdW-DF2's free energy at 300 °C.", "Co(acac)2": {"reaction": "Co(acac)2(g) → Co(s) + 9/2 C(s) + 2 CO2(g) + 7/2 CH4(g)", "electronic energy, and free energy at 200, 300 and 400 °C with each gas at 1 bar, in eV": {"rev-vdW-DF2": [-2.98, -6.06, -6.64, -7.2], "r²SCAN+rVV10": [-2.51, -5.58, -6.16, -6.72], "optB88-vdW": [-2.88, -5.96, -6.53, -7.1], "RPBE": [-3.25, -6.33, -6.91, -7.47]}, "agreement": "The functionals agree on the sign at 300 °C, where they differ by up to 0.75 eV, or 11% of its mean size."}, "O2": {"reaction": "3/2 Co(s) + O2(g) → 1/2 Co3O4(s)", "electronic energy, and free energy at 200, 300 and 400 °C with each gas at 1 bar, in eV": {"rev-vdW-DF2": [-4.09, -3.09, -2.89, -2.7], "r²SCAN+rVV10": [-5.02, -4.02, -3.82, -3.63], "optB88-vdW": [-4.46, -3.46, -3.26, -3.07], "RPBE": [-3.03, -2.03, -1.83, -1.63]}, "agreement": "The functionals agree on the sign at 300 °C, where they differ by up to 1.99 eV, or 67% of its mean size."}}, "decomposition_in_the_gas": {"method": "Single points in Gaussian bases in our DFT code, on PBE0-D3(BJ) structures, for the single steps that a search with the learned potential OrbMol-v2 found likeliest. Saddles have transition-state theory's rates, and bonds that break without one a ceiling, from rejoining at every collision. The rates are for 10 Pa of the vapour in 100 Pa of N2, and are forward ones alone, so less is lost where the products rejoin. Surfaces, chains and routes of several steps aren't counted, and can be far faster. Against 5 measured rates of silanes' and aluminium alkyls' eliminations at high pressure, the rates were off by a mean factor of 18.1 in ωB97M-V, 19.8 in PBE0-D3(BJ) and 86.0 in r²SCAN-D4. As free-energy barriers, in ωB97M-V, 8 differences between them of over 0.2 eV (0.68 on average) were 29% off, and 100% had the right sign. So ωB97M-V missed our pass mark (tenfold, with differences under 50% off and 85% right in sign). No transition metal's rate was checked, nor the slowing at low pressure. These rates aren't in the simulation.", "Co(acac)2": {"fastest_at_400_°C": "Co(acac)2 → Co(acac)(CH3) + CH3C(O)CHCO", "log10 of a ceiling on the calculated channels' forward rate per second at 200, 300 and 400 °C": {"ωB97M-V": [-13.3, -8.4, -4.9], "PBE0-D3(BJ)": [-13.6, -8.6, -5.1], "r²SCAN-D4": [-11.6, -6.2, -3.0], "ωB97M(2)": [-12.9, -8.0, -4.6]}}, "O2": {"fastest_at_400_°C": "O2 → 2 O", "log10 of a ceiling on the calculated channels' forward rate per second at 200, 300 and 400 °C": {"ωB97M-V": [-48.3, -38.7, -32.0], "PBE0-D3(BJ)": [-49.1, -39.4, -32.5], "r²SCAN-D4": [-51.4, -41.2, -34.1], "ωB97M(2)": [-47.9, -38.4, -31.7], "CCSD(T)": [-45.8, -36.6, -30.2]}}}}, "simulated_growth": {"about": "Simulated every 25 °C. Growth is the metal's atoms a nm² in the last cycle, and counts from 0.15. It's unlimited, as in chemical vapour deposition, if it's over 30 or if a dose of the precursor by itself still deposits over a quarter as much after 200 to 1,900 s of it, on the shared steps, which lack any traps or routes that this cycle's add. That deposit may then still be changing, by tenfold or more. What one reactant deposits otherwise is named at about that share, and etching is a net loss of the metal. Such rates assume an endless supply of gas. Self-limited growth needn't be saturated, since the cycle may clear the residues that stop a reactant by itself. A window is where growth is self-limited, the metal's share of the deposit is within 9 at.% of the film's, the precursor doesn't go on depositing with its residues, and no foreign solid is named. One is named only if it's favoured at the end of every dose (in unlimited growth, of the precursor's), among the elements and the incomplete set of compounds, nearly all binary, that were calculated. The face also has to hold over one atom a nm² of each of its foreign elements, even if only in whole ligands, so a solid may be favoured within a window too. Of several, the one that gains most for each of its atoms is named, though another may be more stable. Where the cycles swing, and no solid passes that test in all of them, one that passes it in over half of them is named. All four functionals put every checked deposition from a halide, a carbonyl or RuO4 too far uphill, by about half of its enthalpy's mean size, so a lack of growth, or etching, may be false even where they agree.", "doubt": "With O2 or O3 alone, all 12 checked published processes of Co, Cu, Ni and W gave oxides, which can't grow in these cycles, so the growth of metallic Co is probably false. With no Hubbard U, rev-vdW-DF2 forms CoO from its elements with a static energy of -1.58 eV, 32% less in size than r²SCAN+rVV10's -2.33, so it may miss an oxide. The precursor's carbon has no sink in the model's main runs, so any that stays shuts the face, and limits the growth by assumption. A lack of deposition by the precursor alone, or a window's upper end, is therefore no sign that it's stable. In the other limit, if its carbon can also become graphite with no barrier, which may be too easy, the precursor alone first goes on depositing at 150 °C in rev-vdW-DF2. Only bare C atoms and chains become graphite, so any other fragments can jam the face, and delay that by over 100 K. CoO leaves as fast as its vapour pressure in the model allows at 650 °C in RPBE. That rate is an upper bound, and the pressure can be several powers of ten off, so any etching, onset or end of growth there is unsure. Each functional takes free Co(acac)2 at its own lowest spin, with 1 unpaired electron in rev-vdW-DF2, but 3 in r²SCAN+rVV10. On the face they all began from rev-vdW-DF2's spin, so one that favours another may bind it too weakly, by up to several tenths of an eV. At 225 °C in rev-vdW-DF2 the cycles don't settle, but swing, and their mean is given. Such swings need the model's uniform layer, and may not be real. Near or below the simulated amounts of C*, DFT's layers rebuild the face or react, so their saturation is unsure, and a real face may go on reacting. Whether rev-vdW-DF2 has a window rests on which adsorbates are assumed to crowd each other.", "rev-vdW-DF2": {"outcomes": {"50 to 200 °C": "no growth of Co, with solid Co3O4 favoured", "225 °C": "self-limited growth, with solid Co3O4 favoured", "250 to 650 °C": "self-limited growth"}, "°C": [100, 150, 200, 250, 300, 350, 400], "Co in a cycle": [0, 0, 0, 2.5, 2.5, 2.5, 2.7], "Co from the precursor alone, with no sink for its carbon": [0, 0, 0, 0, 0, 0, 0], "Co from the precursor alone, if its residues can form solids, and its carbon graphite, with no barrier": [0, 0.22, 7.0, 100, 940, 5800, 26000], "where_the_layer_swings_from_cycle_to_cycle_so_that_the_last_ones'_mean_is_given": "225 °C", "C left in broken ligands by its first dose": [12, 12, 14, 14, 14, 14, 14], "at_200_°C_where_the_cycles_give_no_growth": {"left_on_each_nm2": {"O*": 16, "CoO(acac)*": 2.6}}}, "r²SCAN+rVV10": {"outcomes": {"50 to 150 °C": "no growth of Co, with solid Co3O4 favoured", "175 to 250 °C": "self-limited growth, with solid Co3O4 favoured", "275 to 650 °C": "self-limited growth"}, "°C": [100, 150, 200, 250, 300, 350, 400], "Co in a cycle": [0, 0, 1.9, 2.2, 2.4, 2.2, 1.9], "Co from the precursor alone, with no sink for its carbon": [0, 0, 0, 0, 0, 0, 0], "Co from the precursor alone, if its residues can form solids, and its carbon graphite, with no barrier": [0, 0.0071, 0.5, 5.6, 33, 21, 8.0], "C left in broken ligands by its first dose": [12, 12, 13, 12, 12, 11, 9.0], "at_150_°C_where_the_cycles_give_no_growth": {"left_on_each_nm2": {"O*": 19, "CoO(acac)*": 2.6}}}, "optB88-vdW": {"outcomes": {"50 to 225 °C": "no growth of Co, with solid Co3O4 favoured", "250 °C": "self-limited growth, with solid Co3O4 favoured", "275 to 650 °C": "self-limited growth"}, "°C": [100, 150, 200, 250, 300, 350, 400], "Co in a cycle": [0, 0, 0, 1.8, 2.5, 2.6, 2.8], "Co from the precursor alone, with no sink for its carbon": [0, 0, 0, 0, 0, 0, 0], "Co from the precursor alone, if its residues can form solids, and its carbon graphite, with no barrier": [0.017, 0.68, 18, 220, 1300, 1200, 58], "C left in broken ligands by its first dose": [11, 11, 14, 14, 13, 13, 14], "at_225_°C_where_the_cycles_give_no_growth": {"left_on_each_nm2": {"O*": 16, "CoO(acac)*": 2.6}}}, "RPBE": {"outcomes": {"50 to 525 °C": "no growth of Co, with solid Co3O4 favoured", "550 to 650 °C": "no growth of Co"}, "°C": [100, 150, 200, 250, 300, 350, 400], "Co in a cycle": [0, 0, 0, 0, 0, 0, 0], "Co from the precursor alone, with no sink for its carbon": [0, 0, 0, 0, 0, 0, 0], "Co from the precursor alone, if its residues can form solids, and its carbon graphite, with no barrier": [0, 0, 0, 0, 0, 0, 0], "C left in broken ligands by its first dose": [0, 0, 0, 0, 0, 0, 0], "at_400_°C_where_the_cycles_give_no_growth": {"left_on_each_nm2": {"O*": 9.9}}}, "rev-vdW-DF2, if every adsorbate crowds every other": {"50 to 75 °C": "no growth of Co, with solid C favoured", "100 to 650 °C": "no growth of Co, with solid Co3O4 favoured"}}, "one_simulated_cycle": {"about": "Cycle 3 of rev-vdW-DF2's simulation at 325 °C, on each nm². Only the largest amounts are given.", "doses": [{"dose": "Co(acac)2", "gases_given_off_less_taken_up": {"H2(g)": 18, "CO2(g)": 8.2, "CO(g)": 3.0, "Co(acac)2(g)": -2.5, "H2O(g)": 0.097}, "left_after_its_purge": {"C*": 14, "O*": 4.7}}, {"dose": "O2", "gases_given_off_less_taken_up": {"O2(g)": -19, "CO2(g)": 14}, "left_after_its_purge": {"O*": 14}}]}, "simulated_window_up_to_400_°C": {"rev-vdW-DF2": "250 to 400 °C", "r²SCAN+rVV10": "275 to 400 °C", "optB88-vdW": "275 to 400 °C", "RPBE": "none", "agreement": "The functionals disagree on whether there is one.", "rev-vdW-DF2, if every adsorbate crowds every other": "none", "what the precursor's own deposition leaves of each window if its carbon can also become graphite with no barrier": {"rev-vdW-DF2": "none", "r²SCAN+rVV10": "none", "optB88-vdW": "none"}, "caveat": "Within rev-vdW-DF2's window, a long dose of the precursor by itself favours solid C. It might go on decomposing on that solid, which the model can't show, so a real window may end far lower.", "solids_within_a_cycle": "At 325 °C rev-vdW-DF2 favours solid C after Co(acac)2, by 0.84 eV an atom; and Co3O4 after O2, by 0.71 eV an atom. The model keeps such atoms on top, for another dose to remove, so a real film may be less pure, or that solid.", "self-limited growth, without the window's other conditions": {"rev-vdW-DF2": "225 to 400 °C", "r²SCAN+rVV10": "175 to 400 °C", "optB88-vdW": "250 to 400 °C", "RPBE": "none"}}}